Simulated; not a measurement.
{"formula": "AgAsSe2", "space_group": "R-3m", "property": "relaxed structure and ground state", "method": {"name": "LAK", "program": "VASP 6.6.1", "in_general": "The crystal is relaxed with density functional theory in VASP, a plane-wave PAW code, using LAK, a meta-GGA functional, with spin. DFT starts from a learned potential's guess (PET-MAD or PET-OMat) where that lies near the starting structure, and from the starting structure too where the guess goes far. A few collinear magnetic orders are tried wherever a moment survives, and the relaxation keeps the starting symmetry unless such an order lowers it. All this is at 0 K, for perfectly ordered crystals, without zero-point energy, spin–orbit coupling, a Hubbard U or long-range dispersion forces. VASP gives the energies, forces and stresses, and our own optimiser moves the atoms and the cell, with the stress corrected for the finite cutoff."}, "structure": {"cell": {"a": 3.965, "c": 20.364}, "sites": [["Ag", "3a", 0, 0, 0], ["As", "3b", 0, 0, 0.5], ["Se", "6c", 0, 0, 0.2428]], "relaxed_in": "LAK", "starting_structure": "a measured one from the Crystallography Open Database", "before_relaxation": {"space_group": "R-3m", "cell": {"a": 3.915, "c": 20.376}, "sites": [["Ag", "3a", 0, 0, 0], ["As", "3b", 0, 0, 0.5], ["Se", "6c", 0, 0, 0.24]]}}, "values": {"volume_Å3_per_atom": 23.1, "density_g_per_cm3": 6.12, "formation_energy_eV_per_atom": -0.031, "band_gap_eV": 0.4, "least_direct_gap_eV": 1.04, "magnetic_order": "none"}, "measured": ["Measured at an unlisted temperature: a = 3.915 Å and c = 20.376 Å (Izvestiya Vysshikh Uchebnykh Zavedenii, Khimiya i Khimicheskaya Tekhnologiya 28, 7, 1985; COD 1509200). The relaxed volume is 2.5% larger. In the measured cell, the relaxed fractional coordinates put every atom within 0.06 Å of its measured place."], "notes_on_the_results": {"notes": ["Relaxed AgAsSe₂: space group R-3m, 4 atoms in the primitive cell, 23.10 Å³ per atom, 6.12 g/cm³", "Neighbours: Ag has 6 Se at 2.94 Å [AgSe₆ octahedron, angles 85 to 95°]. As has 6 Se at 2.77 Å [AsSe₆ octahedron]. Se has 3 As at 2.77 Å and 3 Ag at 2.94 Å. The shortest Ag–Ag distance is 3.96 Å.", "Formation energy: −0.031 eV per atom, from fcc Ag (space group Fm-3m), grey As (space group R-3m) and trigonal Se (space group P3_121).", "Magnetism: no moments survive from a start with parallel spins.", "Band gap (LAK): 0.40 eV, indirect, from a point near k = (0.22, 0.22, 0) to the zone-boundary point k = (0, 0, 1.5). The least direct gap is 1.04 eV, at a point near k = (0, 0.19, 0.21). Here k is in the reciprocal axes of the conventional cell."]}, "run_times": {"this_calculation": ["VASP, LAK single point, 2 runs (4 atoms): 28 s (64 k-points, spin-polarised, light settings) and 2.0 min (256 k-points) on 4 vCPUs (AMD EPYC).", "The learned potential PET-OMat, finite-difference Hessian to precondition DFT's relaxation (4 atoms): 12 s on 4 vCPUs (AMD EPYC).", "VASP, LAK relaxation (4 atoms, 108 k-points, 4 steps): 3.0 min on 4 vCPUs (AMD EPYC).", "VASP, LAK single point with band energies (4 atoms, 256 k-points, bands at 293 k-points): 9.6 min on 4 vCPUs (AMD EPYC).", "Together these used 61 vCPU-minutes."]}}